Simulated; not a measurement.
{"formula": "SrCuCrSe3", "space_group": "Cmcm", "property": "orbital make-up of the electronic states", "method": {"name": "r²SCAN, with Löwdin's projections of the states", "program": "our DFT code", "known_error": "In our tests on 61 crystals, our DFT code and VASP agreed within 0.05 eV on a centre and 1 point on a share nine times in ten, but another choice of orbitals often changes a share by 10 to 60% of itself, and typically moves a centre by 0.1 eV, or by 0.3 for an early metal's d and 0.7 for a metal's p."}, "notes": ["Our DFT code projects the states on free atoms' orbitals, made orthogonal by Löwdin's method, and our own script averages over energy, so counts and shares are approximate.", "A shell's centre is the mean energy of the middle 80% of its filled states, over all its element's atoms, and its marks are the means around their 10% and 90% points. Its count includes its share of the bonds, so a formally empty shell has one too.", "Energies are from the Fermi level, and states are counted down to −12 eV, or −17 for Cr 3d and Se 4p. A shell may have gaps between its marks, so its centre is a mean and needn't be a level. Weight in a distant band can pull a mark far out, and the centre too.", "Densities of states are of both spins, and are converged to about 5%, except beside narrow peaks and in dips. Those at the Fermi level are averaged over about 0.1 eV, so beside a steep edge they take in its tail.", "The rest of the states lies in shells that aren't named, such as most elements' outer s, or in no orbital, as between the atoms. Most metals' empty p shells aren't projected on, so their neighbours' counts and shares take in part of that weight.", "The empty d shell of Sr is projected on for the shares, and not for the counts.", "The d shell of Sr is wide enough to take in part of the neighbours' states, so its weight at the Fermi level can be too high.", "These states are calculated without spin–orbit coupling, which would split Se 4p.", "The remaining notes are on the crystal's structure and ground state.", "r²SCAN can give a metal moments that are too large, or that the real one lacks, and can choose the wrong order."], "caution": "The crystal's structure or ground state is in some doubt; see the notes after the results.", "values": {"filled_shells": {"Cu 3d": {"electrons_per_atom": 9.7, "centre_eV": -2.37, "lower_mark_eV": -3.9, "upper_mark_eV": -1.0}, "Cr 3d": {"electrons_per_atom": 4.7, "centre_eV": -2.6, "lower_mark_eV": -4.7, "upper_mark_eV": -1.3}, "Se 4p": {"electrons_per_atom": 5.0, "centre_eV": -3.33, "lower_mark_eV": -5.2, "upper_mark_eV": -1.0}}, "states_at_the_fermi_level_per_eV_per_atom": 0.055, "mean_states_per_eV_per_atom_in_ranges_from_the_fermi_level": {"−1.5 to 0 eV": 0.63, "−0.3 to 0 eV": 0.11, "0 to 0.3 eV": 0.062, "0 to 1.5 eV": 0.23}, "shares_at_the_fermi_level_percent": {"Se 4p": 41, "Cr 3d": 34, "Cu 3d": 16, "Sr 4d": 3, "the rest": 6}, "states_at_the_fermi_level_per_eV_per_atom_of_its_element": {"Sr 4d": 0.009, "Cu 3d": 0.052, "Cr 3d": 0.11, "Se 4p": 0.045}}, "structure": {"cell": {"a": 3.936, "b": 13.107, "c": 9.918}, "sites": [["Sr", "4c", 0, 0.2455, 0.25], ["Cu", "4c", 0, 0.5336, 0.25], ["Cr", "4a", 0, 0, 0], ["Se", "4c", 0, 0.9287, 0.25], ["Se", "8f", 0, 0.3706, 0.5445]], "relaxed_in": "r²SCAN", "starting_structure": "a calculated one from the Open Quantum Materials Database"}, "ground_state": {"method": "r²SCAN", "program": "our DFT code", "energy_above_hull_meV_per_atom": 65, "magnetic_order": "ferromagnetic", "kind_of_order_is_decided_in_this_method": false}, "notes_on_the_results": {"notes": ["Within 1.5 eV of the Fermi level the density of states, per eV and atom and averaged over about 0.1 eV, is highest (1.03) at −1.25 eV. Within 1.5 eV of the Fermi level it is lowest (0.049) at +0.05 eV.", "The remaining notes are on the crystal's structure and ground state.", "The magnetic order is undecided, since the lowest states are too close to rank with confidence.", "The ground state's bands, in r²SCAN, touch or overlap only slightly, and that functional can close a real gap."]}, "run_times": {"this_property": ["Our DFT code, r²SCAN single point with density of states, 2 runs (12 atoms, 400 k-points, 2,023-point k-mesh for the density of states, spin-polarised): 2.1 to 2.2 min each on 16 vCPUs (AMD EPYC).", "Of these, the runs added for the analysis of the shells (methods run: r²SCAN) used 33 vCPU-minutes.", "Of these, the runs added for the analysis of the Fermi level (methods run: r²SCAN) used 35 vCPU-minutes.", "A calculation may also rest on runs that weren't added for it."]}}